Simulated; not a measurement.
{"material": "amorphous Mg₀.₉Sm₀.₁O₁.₀₅ on Si₃Ge", "family": "amorphous insulators on silicon, germanium and other cubic channels", "design": {"channel": "Si3Ge", "host": "Mg", "guest": "Sm", "share": 0.1, "nitrogen": 0}, "what": "one periodic stack of amorphous Mg₀.₉Sm₀.₁O₁.₀₅ and Si₃Ge(001), with two interfaces", "formula": "Mg59Sm6Ge24O84Si64", "method": "A stack is periodic, with two abrupt interfaces on Si₃Ge(001), and has no native oxide, interlayer, hydrogen or fixed charge. The insulator has just enough extra anions to take the electrons of the faces' cut bonds. The channel is an unstrained, ordered cell of eight atoms, and not a random alloy. The insulator was melted and quenched between the faces by the learned potential PET-MAD, with every mass set to 25 u, under restraints that keep the channel whole, its back bonds free of anions, the anions apart and the film unpolarised. Then r²SCAN relaxed it for up to about eight steps at one k-point, with the channel's inner planes held, and lined up the two sides by the potentials at their atoms. The insulator's edges are medians over 6 cells of the glass alone, which PET-MAD quenched and r²SCAN relaxed. They are from PBE0 with 1/ε∞ of exact exchange, in one snapshot of PET-MAD's zero-point and 300 K vibrations. The channel's edges are HSE06's at r²SCAN's lattice, with the valence edge raised as spin–orbit coupling raises r²SCAN's. The code is our DFT code, but for the channel's lattice and spin–orbit shift and the glass's ε∞, which are VASP's.", "check_against_measurements": {"summary": "This method failed its check, against internal photoemission from one group on 12 channels and photoemission from seven groups on silicon. Between channels, a change in the insulator's conduction edge over the channel's valence edge was 0.68 eV off (root mean square), where 0.5 was allowed and predicting no change gives 0.70. A change of insulator was 0.69 eV off for electrons, against 0.64, and 0.87 for holes, against 0.92. Without silica, both were about twice as far off as predicting no change. Against internal photoemission, the conduction edges of insulators other than silica lay 0.5 eV too low on silicon, on average, and 0.5 eV too high on germanium. Barriers for holes were 0.7 eV too high on average, and Al₂O₃'s and HfO₂'s on silicon 0.9 to 2.3 eV too high. Nine of the alloy channels weren't compared, SiGe among them. The channel's gap, which the barrier for electrons subtracts, is unchecked, as are the density, the permittivity and the bonds.", "properties": {}}, "known_limit": "Where our DFT code holds a lanthanide's 4f shell in the core, it uses pslibrary's PAW files with an added f projector. That projector was set by agreement with VASP, so a repeat in VASP isn't wholly independent.", "caveats": ["The potential feels no long-range field, and it sets where the ions near the interface end up, and so the interface's dipole. Melting eight pairs again in r²SCAN moved their mean barriers by up to 0.7 eV, and the standard errors leave that out.", "A stack has a gap if r²SCAN gives it over 0.3 eV at its one k-point. The others are averaged in, and the mean is unsound if they are the majority.", "The learned potential treated Sm as Y. DFT has Sm with its 4f shell in the core, so the edges leave out any 4f levels.", "By our own rule, a cell is partly crystallised if its cations' strongest Bragg peak is over half a perfect crystal's. Glassy ones have 0.15 to 0.4 of it, and some lie between.", "The hybrid's gaps of these glasses can miss those of real films by about 2 eV either way. Silica's is 9.9 eV against a measured 8.9 (Afanas'ev and Stesmans, 2000)."], "against_photoemission": "This very pair wasn't compared. In the check's MgO on Si, the insulator's conduction edge over the channel's valence edge is 0.80 eV below one group's measured value, and the barrier for holes is 0.31 eV above what follows from that group's gap of the insulator. This design may miss by another amount.", "this_stack": {"electron_barrier_ev": 2.138, "hole_barrier_ev": 2.598, "r2scan_gap_at_one_k_point_ev": 1.109}, "mean_of_all_stacks": {"electron_barrier_ev": 1.698, "hole_barrier_ev": 3.036, "percent_with_a_gap": 100.0}, "partly_crystallised": false, "strongest_bragg_peak_of_the_cations": 0.196, "mean_atom_of_the_channel_faces": {"bonds_to_insulator_anions": 2.0, "bonds_to_insulator_cations": 0.062, "bonds_along_the_face": 0.0, "share_with_under_four_bonds": 0.0}, "largest_force_left_ev_angstrom": 0.072, "quench_ps": 13.8, "structure_from_learned_potential": {"lattice_angstrom": [[10.99, 0.0, 0.0], [0.0, 10.99, 0.0], [0.0, 0.0, 31.288]], "sites_fractional": [["Si", 0.038, 0.0075, 0.4429], ["Si", 0.2351, 0.2271, 0.4363], ["Si", 0.024, 0.5315, 0.4414], ["Si", 0.2444, 0.7255, 0.4392], ["Si", 0.5253, 0.0342, 0.4388], ["Si", 0.7527, 0.2234, 0.4416], ["Si", 0.5311, 0.505, 0.4374], ["Si", 0.7284, 0.7158, 0.4453], ["Ge", 0.118, 0.374, 0.3978], ["Si", 0.3831, 0.1307, 0.3935], ["Ge", 0.1335, 0.8667, 0.3963], ["Si", 0.3858, 0.6192, 0.3968], ["Ge", 0.6435, 0.3664, 0.3954], ["Si", 0.8906, 0.1153, 0.399], ["Ge", 0.6264, 0.8708, 0.4018], ["Si", 0.8785, 0.6311, 0.398], ["Si", 0.9974, 0.2477, 0.3521], ["Ge", 0.254, 0.0008, 0.3512], ["Si", 0.9992, 0.7524, 0.3519], ["Ge", 0.2531, 0.4986, 0.3524], ["Si", 0.5048, 0.2556, 0.3506], ["Ge", 0.7544, 0.9968, 0.354], ["Si", 0.5013, 0.7513, 0.353], ["Ge", 0.7578, 0.5038, 0.3514], ["Si", 0.1236, 0.1264, 0.3074], ["Si", 0.3764, 0.3736, 0.3074], ["Si", 0.1236, 0.6264, 0.3074], ["Si", 0.3764, 0.8736, 0.3074], ["Si", 0.6236, 0.1264, 0.3074], ["Si", 0.8764, 0.3736, 0.3074], ["Si", 0.6236, 0.6264, 0.3074], ["Si", 0.8764, 0.8736, 0.3074], ["Si", 0.9986, 0.0014, 0.2644], ["Si", 0.2514, 0.2486, 0.2644], ["Si", 0.9986, 0.5014, 0.2644], ["Si", 0.2514, 0.7486, 0.2644], ["Si", 0.4986, 0.0014, 0.2644], ["Si", 0.7514, 0.2486, 0.2644], ["Si", 0.4986, 0.5014, 0.2644], ["Si", 0.7514, 0.7486, 0.2644], ["Ge", 0.1236, 0.3736, 0.2205], ["Si", 0.3764, 0.1264, 0.2205], ["Ge", 0.1236, 0.8736, 0.2205], ["Si", 0.3764, 0.6264, 0.2205], ["Ge", 0.6236, 0.3736, 0.2205], ["Si", 0.8764, 0.1264, 0.2205], ["Ge", 0.6236, 0.8736, 0.2205], ["Si", 0.8764, 0.6264, 0.2205], ["Si", 0.9986, 0.2486, 0.1756], ["Ge", 0.2514, 0.0014, 0.1756], ["Si", 0.9986, 0.7486, 0.1756], ["Ge", 0.2514, 0.5014, 0.1756], ["Si", 0.4986, 0.2486, 0.1756], ["Ge", 0.7514, 0.0014, 0.1756], ["Si", 0.4986, 0.7486, 0.1756], ["Ge", 0.7514, 0.5014, 0.1756], ["Si", 0.1236, 0.1264, 0.1317], ["Si", 0.3764, 0.3736, 0.1317], ["Si", 0.1236, 0.6264, 0.1317], ["Si", 0.3764, 0.8736, 0.1317], ["Si", 0.6236, 0.1264, 0.1317], ["Si", 0.8764, 0.3736, 0.1317], ["Si", 0.6236, 0.6264, 0.1317], ["Si", 0.8764, 0.8736, 0.1317], ["Si", 0.9977, 0.0019, 0.0892], ["Si", 0.2468, 0.2527, 0.0868], ["Si", 0.9962, 0.5039, 0.0865], ["Si", 0.253, 0.7486, 0.0898], ["Si", 0.4978, 0.0006, 0.0912], ["Si", 0.7477, 0.2524, 0.0905], ["Si", 0.4967, 0.5043, 0.0873], ["Si", 0.7511, 0.7479, 0.0864], ["Ge", 0.12, 0.3795, 0.04], ["Si", 0.3766, 0.1217, 0.0478], ["Ge", 0.1208, 0.8693, 0.0477], ["Si", 0.3816, 0.639, 0.0429], ["Ge", 0.6175, 0.3687, 0.0453], ["Si", 0.8735, 0.1321, 0.0479], ["Ge", 0.6184, 0.8779, 0.046], ["Si", 0.8738, 0.6265, 0.0392], ["Si", 0.9775, 0.2573, 0.0003], ["Ge", 0.2721, 0.9733, 0.0042], ["Si", 0.0064, 0.7531, 0.9984], ["Ge", 0.2272, 0.546, 0.9989], ["Si", 0.5002, 0.2328, 0.0028], ["Ge", 0.7207, 0.0335, 0.0041], ["Si", 0.4944, 0.7744, 0.9962], ["Ge", 0.7624, 0.466, 0.9972], ["O", 0.2838, 0.5419, 0.9469], ["Mg", 0.4254, 0.1311, 0.6846], ["Mg", 0.7775, 0.8231, 0.602], ["Mg", 0.8941, 0.6231, 0.6343], ["Mg", 0.5653, 0.937, 0.6416], ["O", 0.8786, 0.9449, 0.567], ["O", 0.3073, 0.4242, 0.7245], ["Mg", 0.4172, 0.7059, 0.6066], ["O", 0.2864, 0.4504, 0.6362], ["Mg", 0.6081, 0.057, 0.7389], ["O", 0.114, 0.6646, 0.9788], ["O", 0.2854, 0.1545, 0.6421], ["Mg", 0.1686, 0.4557, 0.6815], ["Mg", 0.1689, 0.4416, 0.8506], ["O", 0.1032, 0.355, 0.7988], ["O", 0.9506, 0.8401, 0.9613], ["Mg", 0.1138, 0.9367, 0.8416], ["O", 0.4521, 0.0353, 0.8878], ["Mg", 0.5643, 0.7016, 0.7868], ["O", 0.7387, 0.7451, 0.7839], ["Mg", 0.7945, 0.7771, 0.8426], ["O", 0.2861, 0.5555, 0.8166], ["Mg", 0.675, 0.6202, 0.5366], ["O", 0.6413, 0.1746, 0.547], ["Mg", 0.6153, 0.0653, 0.916], ["O", 0.2299, 0.8144, 0.8805], ["O", 0.2105, 0.4105, 0.5553], ["O", 0.8701, 0.3453, 0.9806], ["O", 0.582, 0.7315, 0.9575], ["O", 0.6379, 0.9255, 0.5825], ["Mg", 0.9271, 0.5649, 0.5434], ["Mg", 0.7981, 0.3094, 0.5554], ["Mg", 0.7099, 0.5221, 0.8014], ["O", 0.2284, 0.3035, 0.8879], ["O", 0.4677, 0.9616, 0.7108], ["O", 0.1622, 0.9124, 0.5739], ["O", 0.9771, 0.4859, 0.4874], ["O", 0.9996, 0.9575, 0.4896], ["Mg", 0.9098, 0.3476, 0.8131], ["O", 0.028, 0.7137, 0.5448], ["Mg", 0.0674, 0.7072, 0.6899], ["O", 0.7785, 0.0004, 0.7296], ["O", 0.2905, 0.783, 0.4829], ["O", 0.0223, 0.0594, 0.8855], ["Mg", 0.2901, 0.0009, 0.6052], ["O", 0.2823, 0.6552, 0.5688], ["O", 0.5698, 0.123, 0.6426], ["Mg", 0.7508, 0.0682, 0.58], ["Mg", 0.5266, 0.983, 0.5405], ["O", 0.2082, 0.0008, 0.9538], ["Mg", 0.2864, 0.3011, 0.6022], ["O", 0.6989, 0.1881, 0.8815], ["O", 0.7118, 0.4644, 0.9434], ["Mg", 0.9299, 0.4123, 0.6991], ["Mg", 0.2852, 0.7391, 0.8234], ["Mg", 0.836, 0.87, 0.6882], ["O", 0.9254, 0.3471, 0.8787], ["O", 0.8011, 0.6513, 0.5815], ["O", 0.6867, 0.8106, 0.6614], ["O", 0.4034, 0.8757, 0.6249], ["O", 0.624, 0.6112, 0.4577], ["Mg", 0.3267, 0.9315, 0.9133], ["O", 0.2755, 0.2685, 0.4845], ["O", 0.5969, 0.433, 0.6572], ["Mg", 0.9079, 0.8286, 0.5201], ["O", 0.0852, 0.5671, 0.8808], ["O", 0.3872, 0.0811, 0.5608], ["Mg", 0.1914, 0.4859, 0.7674], ["O", 0.2955, 0.1511, 0.7352], ["O", 0.1417, 0.6196, 0.4512], ["Mg", 0.6006, 0.2285, 0.8256], ["O", 0.4458, 0.6574, 0.67], ["Mg", 0.5452, 0.939, 0.8428], ["Mg", 0.3455, 0.3876, 0.9256], ["Mg", 0.0335, 0.0171, 0.5523], ["O", 0.0727, 0.1811, 0.5654], ["Mg", 0.0625, 0.7882, 0.6034], ["Mg", 0.0325, 0.0035, 0.9439], ["Mg", 0.3915, 0.2894, 0.7552], ["Sm", 0.852, 0.068, 0.8523], ["O", 0.072, 0.6107, 0.6366], ["O", 0.447, 0.8213, 0.8086], ["Mg", 0.7779, 0.8244, 0.9286], ["O", 0.7015, 0.9123, 0.8734], ["O", 0.7949, 0.2773, 0.487], ["Mg", 0.7825, 0.3187, 0.9139], ["Sm", 0.6432, 0.6218, 0.6856], ["Mg", 0.1008, 0.9077, 0.737], ["Mg", 0.3359, 0.1874, 0.856], ["Mg", 0.5094, 0.1853, 0.5879], ["Mg", 0.1116, 0.1771, 0.785], ["O", 0.4755, 0.4516, 0.8936], ["Mg", 0.9131, 0.6282, 0.7538], ["O", 0.2268, 0.0832, 0.8229], ["O", 0.1942, 0.8298, 0.6921], ["O", 0.9532, 0.4024, 0.5692], ["O", 0.4514, 0.3482, 0.5745], ["O", 0.4571, 0.0021, 0.4832], ["Mg", 0.1656, 0.1728, 0.6905], ["O", 0.7551, 0.9893, 0.9516], ["Mg", 0.8858, 0.1438, 0.7367], ["O", 0.1954, 0.8623, 0.7881], ["O", 0.0547, 0.083, 0.7295], ["O", 0.4106, 0.2972, 0.9714], ["O", 0.5227, 0.609, 0.5693], ["O", 0.8133, 0.2169, 0.6113], ["Mg", 0.1787, 0.5391, 0.5969], ["Sm", 0.3787, 0.5003, 0.5352], ["O", 0.5809, 0.5929, 0.8356], ["Mg", 0.3194, 0.1017, 0.5056], ["O", 0.3884, 0.8689, 0.9774], ["Sm", 0.3531, 0.9884, 0.7752], ["Mg", 0.66, 0.3585, 0.7392], ["O", 0.7741, 0.7398, 0.4943], ["Sm", 0.0772, 0.3242, 0.519], ["O", 0.9255, 0.8961, 0.8255], ["O", 0.929, 0.8022, 0.6423], ["Mg", 0.5841, 0.4566, 0.5954], ["O", 0.4334, 0.298, 0.8168], ["O", 0.4883, 0.4303, 0.4798], ["Sm", 0.6011, 0.5899, 0.9053], ["O", 0.0275, 0.1808, 0.9606], ["Mg", 0.8449, 0.882, 0.7706], ["O", 0.6072, 0.5434, 0.7479], ["Mg", 0.6069, 0.3152, 0.5093], ["Mg", 0.1962, 0.7724, 0.5339], ["O", 0.602, 0.1393, 0.9806], ["O", 0.5539, 0.0634, 0.7988], ["Mg", 0.3661, 0.8213, 0.6832], ["O", 0.5429, 0.231, 0.7235], ["O", 0.6301, 0.1371, 0.4517], ["O", 0.8853, 0.5354, 0.8079], ["O", 0.1478, 0.1094, 0.4559], ["Mg", 0.1798, 0.6673, 0.9147], ["Mg", 0.4411, 0.4727, 0.8338], ["Mg", 0.9846, 0.2697, 0.6127], ["O", 0.065, 0.544, 0.7259], ["O", 0.8387, 0.5665, 0.6909], ["O", 0.9233, 0.1696, 0.7985], ["O", 0.7145, 0.3444, 0.7994], ["Mg", 0.0652, 0.2366, 0.8997], ["O", 0.8049, 0.2882, 0.7093], ["O", 0.0588, 0.316, 0.6687], ["Mg", 0.4157, 0.4789, 0.6773], ["Mg", 0.92, 0.544, 0.8721], ["Mg", 0.6912, 0.2517, 0.6595], ["O", 0.9544, 0.7964, 0.7319], ["O", 0.6886, 0.4412, 0.5447], ["O", 0.7974, 0.6721, 0.8926]]}, "structure_after_r2scan": {"lattice_angstrom": [[10.99, 0.0, 0.0], [0.0, 10.99, 0.0], [0.0, 0.0, 31.288]], "sites_fractional": [["Si", 0.0359, 0.0097, 0.443], ["Si", 0.2372, 0.229, 0.4352], ["Si", 0.0131, 0.5295, 0.4363], ["Si", 0.2405, 0.7149, 0.4393], ["Si", 0.5223, 0.0348, 0.4366], ["Si", 0.7558, 0.2158, 0.4453], ["Si", 0.5264, 0.5085, 0.4355], ["Si", 0.7241, 0.7197, 0.4424], ["Ge", 0.1145, 0.3707, 0.3967], ["Si", 0.3838, 0.1344, 0.3915], ["Ge", 0.1337, 0.8659, 0.3982], ["Si", 0.3846, 0.6202, 0.3945], ["Ge", 0.6449, 0.3642, 0.3988], ["Si", 0.8883, 0.1143, 0.3989], ["Ge", 0.6211, 0.8713, 0.3998], ["Si", 0.8731, 0.6346, 0.3949], ["Si", 0.9954, 0.2446, 0.3514], ["Ge", 0.2535, 0.0001, 0.3514], ["Si", 0.0007, 0.7538, 0.3512], ["Ge", 0.2505, 0.4973, 0.3518], ["Si", 0.5083, 0.2581, 0.3503], ["Ge", 0.7529, 0.9966, 0.3532], ["Si", 0.4998, 0.7515, 0.3512], ["Ge", 0.7544, 0.5009, 0.3511], ["Si", 0.1236, 0.1264, 0.3074], ["Si", 0.3764, 0.3736, 0.3074], ["Si", 0.1236, 0.6264, 0.3074], ["Si", 0.3764, 0.8736, 0.3074], ["Si", 0.6236, 0.1264, 0.3074], ["Si", 0.8764, 0.3736, 0.3074], ["Si", 0.6236, 0.6264, 0.3074], ["Si", 0.8764, 0.8736, 0.3074], ["Si", 0.9986, 0.0014, 0.2644], ["Si", 0.2514, 0.2486, 0.2644], ["Si", 0.9986, 0.5014, 0.2644], ["Si", 0.2514, 0.7486, 0.2644], ["Si", 0.4986, 0.0014, 0.2644], ["Si", 0.7514, 0.2486, 0.2644], ["Si", 0.4986, 0.5014, 0.2644], ["Si", 0.7514, 0.7486, 0.2644], ["Ge", 0.1236, 0.3736, 0.2205], ["Si", 0.3764, 0.1264, 0.2205], ["Ge", 0.1236, 0.8736, 0.2205], ["Si", 0.3764, 0.6264, 0.2205], ["Ge", 0.6236, 0.3736, 0.2205], ["Si", 0.8764, 0.1264, 0.2205], ["Ge", 0.6236, 0.8736, 0.2205], ["Si", 0.8764, 0.6264, 0.2205], ["Si", 0.9986, 0.2486, 0.1756], ["Ge", 0.2514, 0.0014, 0.1756], ["Si", 0.9986, 0.7486, 0.1756], ["Ge", 0.2514, 0.5014, 0.1756], ["Si", 0.4986, 0.2486, 0.1756], ["Ge", 0.7514, 0.0014, 0.1756], ["Si", 0.4986, 0.7486, 0.1756], ["Ge", 0.7514, 0.5014, 0.1756], ["Si", 0.1236, 0.1264, 0.1317], ["Si", 0.3764, 0.3736, 0.1317], ["Si", 0.1236, 0.6264, 0.1317], ["Si", 0.3764, 0.8736, 0.1317], ["Si", 0.6236, 0.1264, 0.1317], ["Si", 0.8764, 0.3736, 0.1317], ["Si", 0.6236, 0.6264, 0.1317], ["Si", 0.8764, 0.8736, 0.1317], ["Si", 0.9966, 0.0023, 0.0893], ["Si", 0.2455, 0.2538, 0.0866], ["Si", 0.9972, 0.5023, 0.086], ["Si", 0.252, 0.7497, 0.0895], ["Si", 0.496, 0.0018, 0.0913], ["Si", 0.7461, 0.2534, 0.0905], ["Si", 0.4961, 0.5046, 0.0873], ["Si", 0.7502, 0.7484, 0.0866], ["Ge", 0.1209, 0.3795, 0.038], ["Si", 0.372, 0.1205, 0.0476], ["Ge", 0.1173, 0.8688, 0.0473], ["Si", 0.3818, 0.6405, 0.0424], ["Ge", 0.614, 0.3678, 0.045], ["Si", 0.8715, 0.1321, 0.048], ["Ge", 0.619, 0.881, 0.0463], ["Si", 0.8717, 0.6248, 0.0393], ["Si", 0.9736, 0.257, 0.0003], ["Ge", 0.2659, 0.9742, 0.0033], ["Si", 0.0039, 0.7492, 0.9984], ["Ge", 0.2295, 0.5486, 0.9975], ["Si", 0.4958, 0.2308, 0.003], ["Ge", 0.7195, 0.0354, 0.0032], ["Si", 0.4918, 0.7817, 0.997], ["Ge", 0.7598, 0.4645, 0.9975], ["O", 0.2869, 0.545, 0.9449], ["Mg", 0.4073, 0.132, 0.6838], ["Mg", 0.7651, 0.8289, 0.599], ["Mg", 0.8857, 0.6229, 0.6241], ["Mg", 0.5506, 0.9394, 0.6391], ["O", 0.8596, 0.9604, 0.5655], ["O", 0.2838, 0.4304, 0.7218], ["Mg", 0.4018, 0.7168, 0.6065], ["O", 0.261, 0.4408, 0.632], ["Mg", 0.5934, 0.0579, 0.7373], ["O", 0.1128, 0.6629, 0.978], ["O", 0.2758, 0.1595, 0.6393], ["Mg", 0.1433, 0.4601, 0.678], ["Mg", 0.1523, 0.4383, 0.8507], ["O", 0.0887, 0.352, 0.7989], ["O", 0.9439, 0.8331, 0.9613], ["Mg", 0.0967, 0.9351, 0.8394], ["O", 0.4364, 0.0315, 0.8856], ["Mg", 0.5555, 0.6961, 0.7866], ["O", 0.7305, 0.7402, 0.7853], ["Mg", 0.7825, 0.7761, 0.8446], ["O", 0.2683, 0.5519, 0.8162], ["Mg", 0.653, 0.6212, 0.5338], ["O", 0.6087, 0.1743, 0.5442], ["Mg", 0.6007, 0.0575, 0.916], ["O", 0.218, 0.8092, 0.8784], ["O", 0.1833, 0.4343, 0.5465], ["O", 0.8656, 0.3444, 0.9804], ["O", 0.5801, 0.7422, 0.9577], ["O", 0.6211, 0.931, 0.5802], ["Mg", 0.9113, 0.575, 0.5356], ["Mg", 0.7694, 0.3162, 0.5496], ["Mg", 0.694, 0.5106, 0.8038], ["O", 0.2129, 0.3021, 0.8885], ["O", 0.4449, 0.9633, 0.7111], ["O", 0.144, 0.9213, 0.5777], ["O", 0.9533, 0.4912, 0.481], ["O", 0.0026, 0.9662, 0.491], ["Mg", 0.8988, 0.3425, 0.8129], ["O", 0.0125, 0.7157, 0.538], ["Mg", 0.0219, 0.6907, 0.6906], ["O", 0.7621, 0.9995, 0.7272], ["O", 0.2827, 0.7426, 0.488], ["O", 0.0116, 0.0534, 0.8856], ["Mg", 0.2795, 0.007, 0.6038], ["O", 0.2511, 0.6796, 0.5766], ["O", 0.5545, 0.1249, 0.6421], ["Mg", 0.7295, 0.0777, 0.5794], ["Mg", 0.5268, 0.0071, 0.536], ["O", 0.1982, 0.9974, 0.9531], ["Mg", 0.2527, 0.3008, 0.5933], ["O", 0.6767, 0.1857, 0.883], ["O", 0.7025, 0.4609, 0.9442], ["Mg", 0.9063, 0.4171, 0.6978], ["Mg", 0.2732, 0.7362, 0.8211], ["Mg", 0.8225, 0.8701, 0.6854], ["O", 0.9078, 0.3306, 0.8788], ["O", 0.7833, 0.6587, 0.5744], ["O", 0.6725, 0.8148, 0.6583], ["O", 0.3855, 0.8828, 0.6267], ["O", 0.6208, 0.6138, 0.4556], ["Mg", 0.312, 0.9286, 0.9114], ["O", 0.2802, 0.2633, 0.4833], ["O", 0.5665, 0.4306, 0.6515], ["Mg", 0.8977, 0.8399, 0.5203], ["O", 0.0682, 0.5586, 0.8831], ["O", 0.3713, 0.0776, 0.5576], ["Mg", 0.1693, 0.4838, 0.7665], ["O", 0.269, 0.1573, 0.734], ["O", 0.1367, 0.6084, 0.4459], ["Mg", 0.5804, 0.2241, 0.8274], ["O", 0.4229, 0.6573, 0.6678], ["Mg", 0.5343, 0.9335, 0.8423], ["Mg", 0.3347, 0.3808, 0.9255], ["Mg", 0.0184, 0.0302, 0.5587], ["O", 0.0727, 0.197, 0.5695], ["Mg", 0.0945, 0.7968, 0.6208], ["Mg", 0.0201, 0.9984, 0.9442], ["Mg", 0.3689, 0.2942, 0.7524], ["Sm", 0.8367, 0.0729, 0.8518], ["O", 0.0576, 0.5971, 0.6391], ["O", 0.4367, 0.8152, 0.808], ["Mg", 0.7565, 0.817, 0.9309], ["O", 0.6844, 0.9064, 0.8749], ["O", 0.8227, 0.2533, 0.4893], ["Mg", 0.7651, 0.3104, 0.9154], ["Sm", 0.629, 0.6179, 0.6823], ["Mg", 0.0851, 0.9018, 0.7318], ["Mg", 0.3145, 0.188, 0.8554], ["Mg", 0.4783, 0.1873, 0.5901], ["Mg", 0.0995, 0.1756, 0.7807], ["O", 0.4659, 0.4297, 0.8908], ["Mg", 0.8985, 0.6367, 0.7641], ["O", 0.2046, 0.0833, 0.8228], ["O", 0.1618, 0.815, 0.6827], ["O", 0.9268, 0.4113, 0.5641], ["O", 0.4215, 0.3457, 0.5675], ["O", 0.4464, 0.0009, 0.4794], ["Mg", 0.1467, 0.1775, 0.6863], ["O", 0.7515, 0.9888, 0.9507], ["Mg", 0.8709, 0.1431, 0.7328], ["O", 0.1824, 0.858, 0.7838], ["O", 0.037, 0.0761, 0.7233], ["O", 0.4064, 0.2951, 0.9712], ["O", 0.496, 0.6198, 0.5654], ["O", 0.7897, 0.2289, 0.6071], ["Mg", 0.159, 0.5415, 0.5953], ["Sm", 0.3378, 0.5482, 0.525], ["O", 0.5619, 0.5862, 0.835], ["Mg", 0.304, 0.0932, 0.5027], ["O", 0.3845, 0.8728, 0.9772], ["Sm", 0.3423, 0.9937, 0.7762], ["Mg", 0.6424, 0.3498, 0.7413], ["O", 0.7679, 0.7531, 0.4901], ["Sm", 0.0482, 0.3226, 0.5131], ["O", 0.9114, 0.8927, 0.8245], ["O", 0.9204, 0.7993, 0.6397], ["Mg", 0.5439, 0.4602, 0.5905], ["O", 0.4121, 0.2906, 0.8141], ["O", 0.4622, 0.446, 0.4763], ["Sm", 0.5788, 0.5845, 0.9064], ["O", 0.019, 0.1768, 0.9607], ["Mg", 0.8259, 0.8848, 0.7699], ["O", 0.6027, 0.5368, 0.7479], ["Mg", 0.5309, 0.3216, 0.5171], ["Mg", 0.1697, 0.7867, 0.5362], ["O", 0.5978, 0.138, 0.9802], ["O", 0.5534, 0.0584, 0.7988], ["Mg", 0.343, 0.82, 0.683], ["O", 0.5204, 0.2299, 0.7236], ["O", 0.635, 0.1257, 0.4521], ["O", 0.8681, 0.5282, 0.8124], ["O", 0.1493, 0.1095, 0.4529], ["Mg", 0.168, 0.6636, 0.9134], ["Mg", 0.4231, 0.4651, 0.8324], ["Mg", 0.9591, 0.2864, 0.6105], ["O", 0.0321, 0.5408, 0.7289], ["O", 0.8233, 0.5618, 0.6779], ["O", 0.9125, 0.1673, 0.7944], ["O", 0.6988, 0.3345, 0.8007], ["Mg", 0.0524, 0.2298, 0.8999], ["O", 0.783, 0.2895, 0.7077], ["O", 0.0341, 0.3181, 0.6677], ["Mg", 0.3895, 0.4781, 0.6724], ["Mg", 0.9018, 0.537, 0.8757], ["Mg", 0.6702, 0.2628, 0.6564], ["O", 0.9333, 0.7942, 0.7319], ["O", 0.652, 0.4404, 0.5401], ["O", 0.7815, 0.6676, 0.8937]]}, "definitions": "The barrier for holes is the channel's valence edge less the insulator's, and that for electrons is the insulator's conduction edge less the channel's. By our own rule, the glass's valence edge passes over one filled level for every 20 anions, which in oxides usually puts it 0.2 to 0.7 eV under the highest, and with nitrogen can put it further. Its conduction edge passes over up to as many empty levels that are spread over fewer than ten atoms.", "run_times": ["r²SCAN and HSE06 on the channel's crystal in our DFT code (8 atoms): 120 s on 16 vCPUs (Intel Xeon).", "melt, quench and vibrations of the glass with PET-MAD, 6 runs (125 atoms): 2,139 to 2,365 s each on 4 vCPUs (AMD EPYC).", "r²SCAN relaxation of the glass in our DFT code, 6 runs (125 atoms): 99 to 243 s each on 16 vCPUs (AMD EPYC).", "levels of the glass in our DFT code, once with HSE06 and twice with dielectric-dependent PBE0, 6 runs (125 atoms): 297 to 491 s each on 16 vCPUs (AMD EPYC, Intel Xeon).", "melt and quench of the insulator on the channel with PET-MAD, 10 runs (237 atoms): 718 to 1,491 s each on 16 vCPUs (AMD EPYC, Intel Xeon).", "r²SCAN relaxation of the stack in our DFT code, 10 runs (237 atoms): 140 to 295 s each on 16 vCPUs (AMD EPYC)."]}